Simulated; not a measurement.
{"material": "amorphous Zn₀.₆Al₀.₄O₁.₂ on Si₃Ge", "family": "amorphous insulators on silicon, germanium and other cubic channels", "design": {"channel": "Si3Ge", "host": "Zn", "guest": "Al", "share": 0.4, "nitrogen": 0}, "what": "one cell of amorphous Zn₀.₆Al₀.₄O₁.₂", "formula": "Al24Zn36O72", "method": "Quenched from the melt with the learned potential PET-MAD, which also gave the vibrations, and relaxed with its cell in r²SCAN (our DFT code). The gap with vibrations is from one snapshot, so its difference from the gap at rest is noisy. A gap is at Γ. It passes over one filled level for every 20 anions, and up to as many empty ones that are spread over fewer than ten atoms. The optical permittivity is from r²SCAN in VASP.", "check_against_measurements": {"summary": "This method failed its check, against internal photoemission from one group on 12 channels and photoemission from seven groups on silicon. Between channels, a change in the insulator's conduction edge over the channel's valence edge was 0.68 eV off (root mean square), where 0.5 was allowed and predicting no change gives 0.70. A change of insulator was 0.69 eV off for electrons, against 0.64, and 0.87 for holes, against 0.92. Without silica, both were about twice as far off as predicting no change. Against internal photoemission, the conduction edges of insulators other than silica lay 0.5 eV too low on silicon, on average, and 0.5 eV too high on germanium. Barriers for holes were 0.7 eV too high on average, and Al₂O₃'s and HfO₂'s on silicon 0.9 to 2.3 eV too high. Nine of the alloy channels weren't compared, SiGe among them. The channel's gap, which the barrier for electrons subtracts, is unchecked, as are the density, the permittivity and the bonds.", "properties": {}}, "caveats": ["By our own rule, a cell is partly crystallised if its cations' strongest Bragg peak is over half a perfect crystal's. Glassy ones have 0.15 to 0.4 of it, and some lie between.", "The hybrid's gaps of these glasses can miss those of real films by about 2 eV either way. Silica's is 9.9 eV against a measured 8.9 (Afanas'ev and Stesmans, 2000)."], "quench_ps": 15.3, "partly_crystallised": false, "density_g_cm3": 4.188, "optical_permittivity_zz": 3.178, "gap_ev": {"r2scan": 2.321, "hse06": 3.52, "dielectric_dependent_pbe0": 4.893, "dielectric_dependent_pbe0_with_vibrations": 4.657}, "cations": {"Al": {"anions_around": 4.208, "median_bond_angstrom": 1.768}, "Zn": {"anions_around": 3.944, "median_bond_angstrom": 1.974}}, "largest_force_left_ev_angstrom": 0.034, "structure_from_learned_potential": {"lattice_angstrom": [[11.842, 0.0, 0.0], [0.0, 11.842, 0.0], [0.0, 0.0, 11.842]], "sites_fractional": [["O", 0.1453, 0.6898, 0.3984], ["O", 0.9306, 0.2783, 0.3493], ["O", 0.0831, 0.9011, 0.4149], ["Al", 0.5446, 0.8405, 0.401], ["Al", 0.356, 0.7917, 0.6618], ["Zn", 0.0904, 0.2474, 0.0236], ["O", 0.7379, 0.6305, 0.294], ["O", 0.6545, 0.0107, 0.6246], ["Al", 0.7423, 0.9211, 0.5423], ["O", 0.7101, 0.715, 0.0636], ["Al", 0.9241, 0.7521, 0.6063], ["Zn", 0.2122, 0.5446, 0.3793], ["O", 0.4088, 0.113, 0.5945], ["Al", 0.1255, 0.8118, 0.7627], ["Zn", 0.8771, 0.0687, 0.1618], ["O", 0.4712, 0.6959, 0.9645], ["Zn", 0.9944, 0.2024, 0.7382], ["Zn", 0.4913, 0.163, 0.1319], ["O", 0.4789, 0.0329, 0.2227], ["Al", 0.5866, 0.2625, 0.3329], ["Zn", 0.3529, 0.3548, 0.4389], ["Zn", 0.2172, 0.9874, 0.9346], ["O", 0.9454, 0.7821, 0.2306], ["Zn", 0.9445, 0.4363, 0.4215], ["O", 0.036, 0.4384, 0.5614], ["O", 0.4833, 0.4643, 0.7043], ["Al", 0.3563, 0.7743, 0.0141], ["O", 0.9078, 0.6306, 0.6967], ["O", 0.5146, 0.0774, 0.8246], ["O", 0.6858, 0.1499, 0.3243], ["O", 0.6475, 0.3884, 0.3864], ["O", 0.1109, 0.2003, 0.4664], ["O", 0.8801, 0.3952, 0.7427], ["O", 0.8913, 0.7289, 0.4641], ["O", 0.452, 0.2444, 0.3892], ["Zn", 0.5596, 0.4401, 0.8366], ["O", 0.762, 0.4303, 0.1385], ["Zn", 0.6874, 0.9793, 0.999], ["Zn", 0.8567, 0.8247, 0.0918], ["Zn", 0.6994, 0.2726, 0.1134], ["Zn", 0.7449, 0.8308, 0.7896], ["O", 0.3624, 0.9114, 0.9438], ["Al", 0.9308, 0.6614, 0.8491], ["Zn", 0.9653, 0.4026, 0.8901], ["O", 0.6302, 0.1352, 0.0258], ["O", 0.6601, 0.6926, 0.7904], ["O", 0.2418, 0.5021, 0.7504], ["O", 0.3539, 0.2123, 0.0664], ["O", 0.9715, 0.4932, 0.2739], ["Al", 0.5882, 0.1836, 0.891], ["O", 0.9669, 0.949, 0.0557], ["Zn", 0.9533, 0.9344, 0.8947], ["Zn", 0.1175, 0.7847, 0.2685], ["O", 0.2681, 0.0743, 0.3104], ["Zn", 0.7688, 0.5389, 0.0209], ["Zn", 0.567, 0.6147, 0.6903], ["O", 0.1158, 0.2748, 0.19], ["O", 0.6232, 0.54, 0.9475], ["Zn", 0.7577, 0.0674, 0.7327], ["O", 0.8083, 0.0163, 0.8782], ["O", 0.2941, 0.3467, 0.5984], ["Al", 0.4807, 0.9364, 0.8507], ["O", 0.2657, 0.7734, 0.7752], ["O", 0.8659, 0.787, 0.8979], ["Al", 0.5041, 0.0028, 0.609], ["O", 0.3115, 0.2802, 0.8351], ["O", 0.6066, 0.8709, 0.9076], ["O", 0.6154, 0.8369, 0.2707], ["Zn", 0.7361, 0.6697, 0.4592], ["Al", 0.6512, 0.7123, 0.2023], ["O", 0.7585, 0.9604, 0.1428], ["O", 0.3622, 0.4514, 0.0138], ["Al", 0.615, 0.7075, 0.9332], ["Zn", 0.3974, 0.0921, 0.4159], ["O", 0.0701, 0.6988, 0.8401], ["Zn", 0.4671, 0.6189, 0.485], ["O", 0.0665, 0.7928, 0.6243], ["Zn", 0.9242, 0.8788, 0.3685], ["O", 0.9752, 0.2309, 0.9007], ["Zn", 0.4883, 0.544, 0.0437], ["O", 0.9016, 0.5448, 0.9337], ["Al", 0.3783, 0.3136, 0.9647], ["Al", 0.0857, 0.2772, 0.3356], ["Al", 0.1444, 0.3269, 0.554], ["O", 0.2829, 0.8413, 0.5477], ["O", 0.5636, 0.3034, 0.191], ["O", 0.6547, 0.81, 0.4965], ["O", 0.5205, 0.3092, 0.9211], ["Zn", 0.9084, 0.6372, 0.2896], ["O", 0.2987, 0.5768, 0.2407], ["O", 0.3867, 0.7932, 0.1591], ["O", 0.8298, 0.8609, 0.6512], ["Al", 0.6822, 0.4392, 0.5204], ["Zn", 0.8347, 0.1689, 0.9456], ["O", 0.4591, 0.8931, 0.7066], ["Al", 0.3499, 0.4961, 0.643], ["Zn", 0.9031, 0.3611, 0.1984], ["O", 0.8245, 0.9876, 0.4373], ["O", 0.5367, 0.6075, 0.1952], ["Zn", 0.2488, 0.173, 0.1796], ["Zn", 0.125, 0.0529, 0.393], ["O", 0.3477, 0.5134, 0.4865], ["Zn", 0.2213, 0.6254, 0.8531], ["O", 0.1012, 0.9436, 0.8276], ["O", 0.6734, 0.3405, 0.6245], ["O", 0.1552, 0.0888, 0.0475], ["O", 0.4935, 0.9633, 0.4621], ["O", 0.1209, 0.2849, 0.7013], ["O", 0.4461, 0.7321, 0.3774], ["O", 0.2443, 0.6773, 0.0041], ["O", 0.8598, 0.1731, 0.6595], ["Al", 0.9186, 0.4917, 0.6371], ["Al", 0.1541, 0.8016, 0.4986], ["Al", 0.7786, 0.291, 0.7075], ["O", 0.0103, 0.0536, 0.2558], ["Zn", 0.6378, 0.0041, 0.2497], ["O", 0.6182, 0.5745, 0.5318], ["O", 0.1256, 0.3905, 0.9326], ["Zn", 0.8382, 0.1448, 0.3894], ["O", 0.1777, 0.383, 0.3987], ["O", 0.8552, 0.2206, 0.1053], ["O", 0.4116, 0.6559, 0.6412], ["O", 0.7173, 0.2269, 0.8292], ["O", 0.8237, 0.4913, 0.5204], ["Al", 0.0817, 0.9923, 0.138], ["Al", 0.4074, 0.6762, 0.2459], ["O", 0.1837, 0.8916, 0.17], ["Zn", 0.6569, 0.4832, 0.2542], ["Al", 0.196, 0.3681, 0.8023], ["Zn", 0.3406, 0.9448, 0.2141], ["Zn", 0.2538, 0.5422, 0.0905], ["Zn", 0.362, 0.2225, 0.6919]]}, "structure_after_r2scan": {"lattice_angstrom": [[12.153, -0.188, -0.129], [-0.188, 11.736, -0.398], [-0.129, -0.398, 11.565]], "sites_fractional": [["O", 0.1301, 0.6805, 0.3826], ["O", 0.9248, 0.2711, 0.3496], ["O", 0.0772, 0.8991, 0.4122], ["Al", 0.5419, 0.8363, 0.4041], ["Al", 0.3479, 0.7918, 0.6499], ["Zn", 0.1004, 0.2464, 0.0255], ["O", 0.7269, 0.6232, 0.2901], ["O", 0.6607, 0.015, 0.6274], ["Al", 0.7428, 0.9215, 0.544], ["O", 0.7075, 0.7142, 0.064], ["Al", 0.9176, 0.751, 0.6081], ["Zn", 0.2013, 0.5335, 0.3608], ["O", 0.4207, 0.1189, 0.6006], ["Al", 0.1217, 0.8144, 0.7597], ["Zn", 0.8893, 0.0741, 0.1778], ["O", 0.4784, 0.6988, 0.9565], ["Zn", 0.9876, 0.2257, 0.7311], ["Zn", 0.493, 0.1533, 0.1303], ["O", 0.4818, 0.0303, 0.2247], ["Al", 0.5829, 0.2604, 0.3424], ["Zn", 0.3327, 0.3438, 0.4221], ["Zn", 0.232, 0.9824, 0.934], ["O", 0.9382, 0.7776, 0.2283], ["Zn", 0.9476, 0.4323, 0.4233], ["O", 0.0359, 0.443, 0.5671], ["O", 0.4708, 0.4667, 0.6959], ["Al", 0.3662, 0.7721, 0.0132], ["O", 0.9044, 0.6358, 0.7027], ["O", 0.5277, 0.0651, 0.8064], ["O", 0.6773, 0.1485, 0.3483], ["O", 0.6458, 0.389, 0.3983], ["O", 0.1014, 0.1926, 0.4716], ["O", 0.8921, 0.4002, 0.7551], ["O", 0.8804, 0.7229, 0.4623], ["O", 0.4477, 0.2463, 0.3878], ["Zn", 0.5749, 0.4217, 0.8034], ["O", 0.754, 0.4266, 0.128], ["Zn", 0.6999, 0.9857, 0.0046], ["Zn", 0.8542, 0.8266, 0.0928], ["Zn", 0.698, 0.2669, 0.1094], ["Zn", 0.7487, 0.8331, 0.7933], ["O", 0.374, 0.9101, 0.946], ["Al", 0.9333, 0.6691, 0.859], ["Zn", 0.9803, 0.4206, 0.9105], ["O", 0.6252, 0.1325, 0.0208], ["O", 0.6634, 0.6934, 0.785], ["O", 0.2417, 0.5044, 0.7453], ["O", 0.3648, 0.2082, 0.0616], ["O", 0.9613, 0.4936, 0.2765], ["Al", 0.5946, 0.1793, 0.8829], ["O", 0.9693, 0.9591, 0.0699], ["Zn", 0.9622, 0.9412, 0.9034], ["Zn", 0.1077, 0.7786, 0.2553], ["O", 0.2751, 0.0781, 0.3138], ["Zn", 0.7636, 0.5376, 0.0146], ["Zn", 0.5487, 0.6213, 0.6963], ["O", 0.1298, 0.2768, 0.1872], ["O", 0.6242, 0.5366, 0.9298], ["Zn", 0.7715, 0.0709, 0.7346], ["O", 0.8198, 0.0204, 0.8806], ["O", 0.2865, 0.3437, 0.5893], ["Al", 0.489, 0.9281, 0.8506], ["O", 0.2587, 0.7813, 0.7651], ["O", 0.8676, 0.7945, 0.9082], ["Al", 0.5111, 0.0097, 0.6275], ["O", 0.302, 0.2767, 0.8343], ["O", 0.614, 0.8733, 0.9093], ["O", 0.613, 0.835, 0.2728], ["Zn", 0.7239, 0.6686, 0.4575], ["Al", 0.644, 0.7056, 0.2008], ["O", 0.7643, 0.9684, 0.1537], ["O", 0.3685, 0.4451, 0.0069], ["Al", 0.6196, 0.7062, 0.93], ["Zn", 0.4102, 0.0897, 0.4215], ["O", 0.0699, 0.7063, 0.8433], ["Zn", 0.4674, 0.6026, 0.4777], ["O", 0.0591, 0.7897, 0.619], ["Zn", 0.9197, 0.875, 0.3738], ["O", 0.9851, 0.2469, 0.9061], ["Zn", 0.4905, 0.5427, 0.0211], ["O", 0.9057, 0.5582, 0.9488], ["Al", 0.3877, 0.3061, 0.958], ["Al", 0.0723, 0.2438, 0.3256], ["Al", 0.1384, 0.329, 0.5513], ["O", 0.2718, 0.8377, 0.5373], ["O", 0.5708, 0.2997, 0.1976], ["O", 0.6522, 0.8094, 0.4983], ["O", 0.5205, 0.3011, 0.8991], ["Zn", 0.8958, 0.6355, 0.2937], ["O", 0.2877, 0.5699, 0.2252], ["O", 0.3866, 0.7911, 0.1643], ["O", 0.8307, 0.8647, 0.6541], ["Al", 0.6817, 0.4462, 0.5364], ["Zn", 0.8506, 0.1765, 0.9491], ["O", 0.4587, 0.8853, 0.7016], ["Al", 0.3427, 0.4958, 0.6328], ["Zn", 0.8904, 0.3639, 0.1995], ["O", 0.825, 0.9869, 0.4414], ["O", 0.5284, 0.6028, 0.1853], ["Zn", 0.2622, 0.1811, 0.1815], ["Zn", 0.1427, 0.0458, 0.405], ["O", 0.339, 0.5069, 0.4719], ["Zn", 0.22, 0.6366, 0.8421], ["O", 0.103, 0.9479, 0.8319], ["O", 0.6714, 0.37, 0.6623], ["O", 0.1672, 0.0867, 0.0467], ["O", 0.4943, 0.9604, 0.4709], ["O", 0.1187, 0.296, 0.7036], ["O", 0.4486, 0.7202, 0.3774], ["O", 0.2557, 0.6739, 0.9981], ["O", 0.852, 0.1866, 0.6509], ["Al", 0.9222, 0.4924, 0.6449], ["Al", 0.1427, 0.795, 0.4902], ["Al", 0.7809, 0.3025, 0.7205], ["O", 0.0364, 0.087, 0.2603], ["Zn", 0.6375, 0.001, 0.2576], ["O", 0.6161, 0.5779, 0.5385], ["O", 0.1393, 0.4148, 0.9462], ["Zn", 0.8273, 0.1507, 0.4116], ["O", 0.1634, 0.3716, 0.3954], ["O", 0.8522, 0.2173, 0.1127], ["O", 0.4014, 0.6548, 0.6344], ["O", 0.7268, 0.2286, 0.8375], ["O", 0.8242, 0.477, 0.5306], ["Al", 0.0936, 0.0013, 0.1419], ["Al", 0.4004, 0.6664, 0.239], ["O", 0.1801, 0.8912, 0.1717], ["Zn", 0.6447, 0.4693, 0.2497], ["Al", 0.2012, 0.3771, 0.8091], ["Zn", 0.3396, 0.9428, 0.2198], ["Zn", 0.2419, 0.5244, 0.0649], ["Zn", 0.3558, 0.2327, 0.6841]]}, "run_times": ["r²SCAN and HSE06 on the channel's crystal in our DFT code (8 atoms): 120 s on 16 vCPUs (Intel Xeon).", "melt, quench and vibrations of the glass with PET-MAD, 6 runs (132 atoms): 1,769 to 4,527 s each on 4 vCPUs (AMD EPYC, Intel Xeon).", "r²SCAN relaxation of the glass in our DFT code, 6 runs (132 atoms): 262 to 813 s each on 16 vCPUs (Intel Xeon).", "levels of the glass in our DFT code, once with HSE06 and twice with dielectric-dependent PBE0, 6 runs (132 atoms): 365 to 1,210 s each on 16 vCPUs (AMD EPYC, Intel Xeon).", "melt and quench of the insulator on the channel with PET-MAD, 10 runs (258 atoms): 641 to 1,588 s each on 16 vCPUs (AMD EPYC, Intel Xeon).", "r²SCAN relaxation of the stack in our DFT code, 10 runs (258 atoms): 166 to 544 s each on 16 vCPUs (AMD EPYC, Intel Xeon)."]}